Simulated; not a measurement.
{"formula": "Ti9ZnIn2", "space_group": "P4/mmm", "property": "optical response and colour of a metal", "method": {"name": "r²SCAN", "program": "dft", "known_error": "In our tests on 21 metals, its reflectance near 633 nm missed the measured one by 4 percentage points in the median, but by 19 to 28 in copper, TiN and AuAl₂, and in an earlier test by 38 in VN."}, "notes": ["The spectrum is that of independent particles, without local fields or spin–orbit coupling. The free electrons' damping isn't calculated, but taken as 0.1 eV. The transitions between bands are smeared by 0.1 eV, and their lifetimes, which would smooth peaks and dips, are left out.", "A reflectance is a flat surface's at normal incidence, and the colour is that of its mirror reflection in daylight. They and ε are means over polarisations. The film is free-standing and has that mean ε, and the sunlight is AM1.5G. The sphere is far smaller than the wavelength, and a value for a range is a mean over photon energy. The dip is the lowest clear local minimum from 390 to 750 nm, and its place is only rough.", "These are the figures of the magnetic order that is given, and can change much with that order. The plasma energy and colour can be far off if the moments are false.", "The lowest plasmon is taken as the first energy at which ε₁ rises through zero with an ε₂ under 2, or under 5 if that zero is sharp. The strongest peak of energy loss can lie far higher. Over 8 eV ε₁ often grazes zero, so the plasmon can be many eV wide, and another zero could have counted. Its energy hasn't been tested against measurement.", "The remaining notes are on the crystal's structure and ground state.", "r²SCAN can give a metal moments that are too large, or that the real one lacks, and can choose the wrong order."], "structure": {"cell": {"a": 4.17, "c": 12.421}, "sites": [["Ti", "1a", 0, 0, 0], ["Ti", "2e", 0, 0.5, 0.5], ["Ti", "2g", 0, 0, 0.3269], ["Ti", "4i", 0, 0.5, 0.1563], ["Zn", "1c", 0.5, 0.5, 0], ["In", "2h", 0.5, 0.5, 0.3287]], "relaxed_in": "r²SCAN", "starting_structure": "a calculated one from the Alexandria database"}, "values": {"unscreened_plasma_energy_of_free_electrons_eV": 2.65, "least_unscreened_plasma_energy_over_polarisations_eV": 2.44, "polarisation_of_plasmon_and_onset": "across c", "lowest_plasmon_eV": 14.88, "interband_onset_eV": null, "reflectance_percent": {"450 nm": 49, "550 nm": 55, "633 nm": 60, "650 nm": 61}, "permittivity_at_633_nm": {"ε1": -4.5, "ε2": 24}, "dip_in_reflectance": {"wavelength_nm": 470, "reflectance_percent": 48}, "interband_ε2": {"0.5 eV": 30, "0.75 eV": 31, "1 eV": 30, "1.25 eV": 30, "1.5 eV": 33, "2 eV": 23, "3 eV": 15, "5 eV": 6.0}, "plasmonic_quality_−ε1/ε2_at_633_nm": 0.18, "colour_CIELAB": {"L*": 79, "a*": 3, "b*": 7, "C*": 7}, "sunlight_absorbed_by_an_opaque_piece_percent": 44, "daylight_through_a_10_nm_film_percent": 24, "width_of_hyperbolic_range_eV": 0.0, "absorption_of_a_small_sphere_in_water_um2_per_um3": {"400 to 700 nm": 15, "700 to 1350 nm": 3.8}, "mean_interband_ε2_from_800_to_2500_nm": 31}, "ground_state": {"method": "r²SCAN", "program": "dft", "energy_above_hull_meV_per_atom": 18, "magnetic_order": "ferromagnetic"}, "notes_on_the_results": {"notes": ["The free electrons' plasma energy is 2.65 eV (2.7 across c and 2.4 along c). The plasmon is given for light polarised across c, where the crystal conducts best. That polarisation's ε₁ first rises through zero at 0.47 eV, but with an ε₂ of 35 that is too damped to count as a plasmon. The lowest zero that is sharp, or has little loss, is the plasmon at 14.88 eV.", "Up to 8 eV, the mean ε₂ of the transitions between bands has a local peak of 6.7 at 6.1 eV. For light polarised across c, the ε₂ of the transitions between bands is already over 1 at 0.3 eV, the lowest energy that is looked at, so no onset is given. A clear window, in which it stays under 1 just above the plasmon, is looked for only where the plasmon lies under 5 eV.", "Between 0.5 and 5 eV, a small sphere of it in water absorbs with its most prominent peak at 4.64 eV, where its cross-section for each volume is 82 μm² per μm³ and ε is −1.8 + 5.4i. The sphere's plasmon needs ε₁ near −3.5 and a small ε₂.", "From 2.80 eV to 3.11 eV, ε₁ is negative for one polarisation and positive for another, and that is the widest of several such stretches. But to count as hyperbolic it has to be larger in size than ε₂ in both, and no such range is 0.05 eV wide. Within that stretch it comes nearest at 3.00 eV, where ε is −0.93 + 15i across c and 0.51 + 15i along c."]}, "run_times": {"this_property": ["r²SCAN single point with independent-particle optics (12 atoms, 392 k-points, 191 bands, k·p interpolation between the k-points, spin-polarised): 75 s on 16 vCPUs (AMD EPYC)."]}}